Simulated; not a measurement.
{"formula": "Ti2Si", "space_group": "P-62m", "property": "relaxed structure and formation energy", "method": {"name": "r²SCAN", "program": "dft", "known_error": "On alloys and other crystals with few anions or none in our tests, it missed measured formation enthalpies by 0.05 eV per atom and volumes by 1.5% on average. Its competing phases and elements may have used one too. Put on one zero, their energies agreed within 0.13 meV per atom in nine of ten, but about one magnetic run in fifty ended in another state."}, "notes": ["A learned potential took the relaxation's first steps, and DFT finished it. No distortion of lower symmetry was looked for, except any that an order of spins or orbitals brings, so the crystal may be unstable against one.", "The hull is built from a list of measured and predicted phases of these elements, in the same method. Most of those were relaxed by a learned potential and then loosely by DFT, which in a few left the potential's cell as it was.", "In our tests the cohesive energies of 22 transition metals missed by 0.4 eV per atom on average, and a compound carries its elements' errors in proportion.", "The states at the Fermi level are averaged over about 0.1 eV.", "A label such as Ti1 counts that element's sites, in the structure's order.", "The formation energy is relative to ω-Ti (lower in r²SCAN than its usual form) and diamond Si."], "values": {"formation_energy_eV_per_atom": -0.712, "energy_above_hull_meV_per_atom": 1, "cohesive_energy_eV_per_atom": 5.39, "band_gap_eV": 0.0, "states_at_fermi_level_per_eV_per_atom": 0.47, "unenhanced_sommerfeld_coefficient_mJ_per_K2_per_mol_of_atoms": 1.11, "density_g_per_cm3": 4.38, "volume_Å3_per_atom": 15.66, "magnetic_order": "none", "dimensions_of_bonding": 3, "is_polar": false, "nearest_neighbours_Å": {"Ti–Si": 2.48}, "neighbours": {"Ti1": "5 Si (4 at 2.71 and 1 at 2.77 Å) and 8 Ti (2 at 2.89, 4 at 2.98 and 2 at 3.46 Å)", "Ti2": "4 Si (2 at 2.48 and 2 at 2.58 Å) and 10 Ti (8 at 2.89 to 3.07 and 2 at 3.46 Å)", "Si1": "9 Ti (6 at 2.48 and 3 at 2.77 Å) [tricapped trigonal prism]", "Si2": "9 Ti (3 at 2.58 and 6 at 2.71 Å)"}, "shortest_distances_of_other_pairs_Å": {"Si–Si": 3.46}, "lowest_mixture_of_other_formulas": [{"formula": "Ti5Si3", "space_group": "P6_3/mcm", "share_of_atoms": 0.889, "formation_energy_eV_per_atom": -0.802, "structure_is_from": "the Materials Project"}, {"formula": "Ti", "share_of_atoms": 0.111}], "energy_above_that_mixture_meV_per_atom": 1}, "structure": {"cell": {"a": 6.861, "c": 3.458}, "sites": [["Ti", "3f", 0.403, 0, 0], ["Ti", "3g", 0.7414, 0, 0.5], ["Si", "1a", 0, 0, 0], ["Si", "2d", "1/3", "2/3", 0.5]], "relaxed_in": "r²SCAN", "before_relaxation": {"source": "a calculated one from the Open Quantum Materials Database", "space_group": "P-62m", "cell": {"a": 6.879, "c": 3.445}, "sites": [["Ti", "3f", 0.4028, 0, 0], ["Ti", "3g", 0.7393, 0, 0.5], ["Si", "1a", 0, 0, 0], ["Si", "2d", "1/3", "2/3", 0.5]]}}, "notes_on_the_results": {"notes": ["Another structure of this formula, one built by analogy with a form of Hf₂Si, in space group I4/mcm, lies 2 meV per atom below the crystal, which counts as a tie, and its volume is about 2% smaller.", "No lower state came from starting with parallel or opposed spins."]}, "run_times": {"relaxation_and_ground_state": ["The learned potential PET-MAD, first guess at the structure, which DFT may not use (9 atoms): 16 s on 4 vCPUs (AMD EPYC).", "r²SCAN single point, 9 runs: from 9 s (9 atoms, 250 k-points, light settings) to 35 s (18 atoms, 5×5×5 k-mesh, spin-polarised, light settings) on 4 vCPUs (AMD EPYC), summing to 2.8 min.", "r²SCAN single point, 3 runs (18 atoms, 180 k-points, spin-polarised, light settings): 25 to 30 s each on 16 vCPUs (AMD EPYC), summing to 81 s.", "r²SCAN relaxation (9 atoms, 396 k-points, 6 steps): 24 s on 4 vCPUs (AMD EPYC).", "r²SCAN single point with band energies (9 atoms, 396 k-points, bands at 158 k-points): 13 s on 16 vCPUs (AMD EPYC).", "Together these used 39 vCPU-minutes."]}}